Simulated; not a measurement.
{"material": "Nb on H-terminated diamond(001)", "family": "contacts to diamond", "design": {"semiconductor": "diamond", "face": "(001)", "contact": "Nb", "termination": "H"}, "name": "Nb on H-terminated diamond(001)", "semiconductor": "diamond", "semiconductor_face": "(001)", "contact": "Nb", "contact_structure": "bcc", "contact_space_group": "Im-3m", "spin": "none, so any magnetic order is left out", "terminating_element": "H", "segregated_element": null, "method": "Periodic cells of alternating semiconductor and contact, each with two interfaces and its own orientation of the contact, which takes the strain. The learned potential PET-MAD chose each cell's endings and arrangement. Our DFT code then relaxed all but the semiconductor's middle in r²SCAN (PAW, 480 eV). A barrier joins r²SCAN's Fermi level to the bulk's HSE06 band edges through the electrostatic potential in that middle, with spin–orbit coupling in the valence edge. It and the interface energy are means of the cell's two interfaces. The interface energy is against the bulk semiconductor and the strained contact, whose strain energy is the learned potential's, at the chemical potentials given, which are in the middle of any range that is left free, and against the pure element for any added atoms. That with no reservoir has each cell at the potentials that favour it least, of those that the two crystals allow. A relaxation has settled once its forces are under 0.12 eV/Å and the next step promises under 0.03 eV, or once they are under 0.35 eV/Å and two steps have gained under 0.03 eV.", "check_against_measurements": {"summary": "This method failed its comparison with measurements on such contacts. Against published hole barriers of 38 contacts on bare or terminated diamond, it was 0.62 eV off (root mean square), and 0.31 eV too high on average. The difference between two contacts or terminations was 0.66 eV off, which ties with the 0.67 eV of predicting none. Compounds and interface energies are unchecked. That comparison came before terminated faces were made to keep their order, and a rerun of most of those cases was no better. The calculated gap is 5.30 eV, against a measured 5.47 (as quoted by Baumann and Nemanich, Journal of Applied Physics 83, 2072, 1998). So these values are this method's, and aren't known to be a real contact's.", "properties": {}}, "notes": ["every interface is clean and at 0 K; the search lets the outer 3 to 4 Å of each crystal mix, which for a reactive metal can take up most or all of the contact, as that may be only 11 Å thick", "the search is short and can miss the lowest arrangement, and the barriers have no image lowering or band bending", "the k-mesh is shifted to leave out the zone's centre, so states at a band's very edge aren't sampled; a negative barrier means that the Fermi level lies in the band, and its size is rough", "VASP supplied the band edges' small steps from the k-mesh to the true extrema, and the spin–orbit shift", "each face has one terminating atom for each of its outer atoms, and the search favoured arrangements that keep that layer on it under the contact"], "caution": "Some of these results are doubtful; see the notes after them.", "electron_barrier_eV": 4.29, "hole_barrier_eV": 1.01, "hse06_band_gap_eV": 5.3, "interface_energy_J_per_m2": 2.54, "interface_energy_with_no_reservoir_J_per_m2": 2.54, "values_are": "means over the cells", "cells_without_a_result": 0, "barrier_standard_error_eV": 0.32, "barrier_standard_error_is": "from these cells' scatter", "chemical_potentials_against_the_elements_eV": {"C": 0.0, "Nb": 0.0}, "cells": [{"contact_face": "(110)", "contact_strains_percent": [5.6, -6.6], "area_angstrom2": 38.0, "formula": "C120H12Nb30", "electron_barrier_eV": 4.94, "hole_barrier_eV": 0.36, "interface_energy_J_per_m2": 2.32, "k_mesh": [6, 4, 1], "largest_force_eV_per_angstrom": 0.344, "relaxation_settled": true, "thickest_mixed_layer_angstrom": 0.0, "contact_atoms": 30, "contact_atoms_over_3.6_angstrom_from_the_semiconductors": 30, "structure_from_the_learned_potential": {"lattice_angstrom": [[2.518, 5.035, 0.0], [-5.035, 5.035, 0.0], [1.247, 2.51, 37.349]], "species": ["Nb", "Nb", "Nb", "Nb", "Nb", "Nb", "Nb", "Nb", "Nb", "Nb", "H", "H", "H", "H", "H", "H", "C", "C", "C", "C", "C", "C", "C", "C", "C", "C", "C", "C", "C", "C", "C", "C", "C", "C", "C", "C", "C", "C", "C", "C", "C", "C", "C", "C", "C", "C", "C", "C", "C", "C", "C", "C", "C", "C", "C", "C", "C", "C", "C", "C", "C", "C", "C", "C", "C", "C", "C", "C", "C", "C", "C", "C", "C", "C", "C", "C", "C", "C", "C", "C", "C", "C", "C", "C", "C", "C", "C", "C", "C", "C", "C", "C", "C", "C", "C", "C", "C", "C", "C", "C", "C", "C", "C", "C", "C", "C", "C", "C", "C", "C", "C", "C", "C", "C", "C", "C", "C", "C", "C", "C", "C", "C", "C", "C", "C", "C", "C", "C", "C", "C", "C", "C", "C", "C", "C", "C", "H", "H", "H", "H", "H", "H", "Nb", "Nb", "Nb", "Nb", "Nb", "Nb", "Nb", "Nb", "Nb", "Nb", "Nb", "Nb", "Nb", "Nb", "Nb", "Nb", "Nb", "Nb", "Nb", "Nb"], "cartesian_positions_angstrom": [[0.052, 1.562, -14.626], [-2.465, 8.611, -14.626], [-2.464, 5.59, -14.625], [0.052, 4.584, -14.624], [-2.465, 2.569, -14.624], [1.309, 2.564, -12.375], [-3.726, 4.582, -12.374], [1.307, 5.589, -12.37], [-1.21, 3.572, -12.366], [-1.208, 6.593, -12.366], [-3.774, 5.01, -8.937], [-1.258, 5.024, -8.946], [-1.25, 2.537, -8.938], [1.258, 2.534, -8.945], [-1.265, 7.565, -8.932], [1.258, 5.025, -8.934], [-3.774, 4.583, -7.929], [-1.26, 4.59, -7.942], [-1.256, 2.975, -7.936], [1.257, 2.968, -7.94], [-1.26, 8.003, -7.931], [1.258, 4.586, -7.932], [-2.52, 9.974, -7.126], [-2.514, 4.944, -7.127], [0.001, 2.61, -7.13], [-2.521, 7.648, -7.129], [-0.003, 4.944, -7.128], [-2.516, 2.616, -7.129], [-0.003, 1.258, -6.316], [-2.518, 6.294, -6.314], [-0.001, 6.298, -6.316], [-2.516, 8.81, -6.14], [-2.517, 3.78, -6.14], [0.001, 3.775, -6.14], [-1.261, 1.26, -5.387], [-3.78, 6.298, -5.39], [-1.259, 6.293, -5.387], [-1.259, 8.812, -5.29], [-1.259, 3.776, -5.29], [1.263, 3.775, -5.291], [-1.259, 7.543, -4.448], [-1.258, 2.509, -4.446], [1.257, 5.044, -4.45], [-1.259, 5.043, -4.449], [-3.777, 7.543, -4.446], [-3.776, 5.047, -4.452], [0.0, 0.0, -3.561], [0.0, 2.518, -3.561], [0.0, 5.036, -3.561], [0.0, 7.553, -3.561], [-2.518, 5.036, -3.561], [-2.518, 7.553, -3.561], [0.0, 1.259, -2.67], [0.0, 3.777, -2.67], [0.0, 6.294, -2.67], [-2.518, 3.777, -2.67], [-2.518, 6.294, -2.67], [-2.518, 8.812, -2.67], [-1.259, 8.812, -1.78], [-3.777, 6.294, -1.78], [1.259, 3.777, -1.78], [-1.259, 1.259, -1.78], [-1.259, 3.777, -1.78], [-1.259, 6.294, -1.78], [-3.777, 5.036, -0.89], [-3.777, 7.553, -0.89], [1.259, 5.036, -0.89], [-1.259, 2.518, -0.89], [-1.259, 5.036, -0.89], [-1.259, 7.553, -0.89], [0.0, 7.553, 0.0], [-2.518, 5.036, 0.0], [-2.518, 7.553, 0.0], [0.0, 0.0, 0.0], [0.0, 2.518, 0.0], [0.0, 5.036, 0.0], [-2.518, 3.777, 0.89], [-2.518, 6.294, 0.89], [-2.518, 8.812, 0.89], [0.0, 1.259, 0.89], [0.0, 3.777, 0.89], [0.0, 6.294, 0.89], [-1.259, 1.259, 1.78], [-1.259, 3.777, 1.78], [-1.259, 6.294, 1.78], [-1.259, 8.812, 1.78], [-3.777, 6.294, 1.78], [1.259, 3.777, 1.78], [-1.259, 2.518, 2.67], [-1.259, 5.036, 2.67], [-1.259, 7.553, 2.67], [-3.777, 5.036, 2.67], [-3.777, 7.553, 2.67], [1.259, 5.036, 2.67], [0.0, 0.0, 3.561], [0.0, 2.518, 3.561], [0.0, 5.036, 3.561], [-2.518, 2.518, 3.561], [-2.518, 5.036, 3.561], [-2.518, 7.553, 3.561], [-0.003, 6.309, 4.445], [0.001, 3.764, 4.445], [0.0, 1.272, 4.448], [-2.515, 8.8, 4.448], [-2.521, 6.306, 4.449], [-2.517, 3.762, 4.449], [-1.259, 6.309, 5.337], [-1.26, 1.272, 5.332], [-1.258, 3.763, 5.333], [-3.78, 6.308, 5.335], [1.26, 3.762, 5.333], [-1.258, 8.798, 5.334], [-1.258, 5.034, 6.176], [1.257, 5.035, 6.17], [-3.778, 5.036, 6.172], [-3.778, 7.552, 6.277], [-1.26, 2.517, 6.275], [-1.257, 7.555, 6.28], [-2.518, 5.033, 7.026], [2.514, 5.032, 7.026], [0.0, 5.034, 7.024], [-2.516, 2.519, 7.203], [-0.002, 2.516, 7.206], [-2.519, 7.554, 7.205], [-2.516, 3.87, 8.013], [-0.002, 6.2, 8.009], [-2.521, 8.904, 8.013], [-0.002, 3.876, 8.018], [-2.52, 6.198, 8.011], [0.002, 1.161, 8.014], [-1.26, 5.841, 8.809], [-3.78, 4.223, 8.82], [1.263, 4.229, 8.82], [-1.263, 4.229, 8.827], [1.256, 5.848, 8.824], [-3.775, 5.843, 8.824], [-1.254, 6.271, 9.814], [1.26, 3.791, 9.822], [-3.779, 3.794, 9.825], [-1.267, 3.797, 9.832], [1.255, 6.289, 9.826], [-3.776, 6.274, 9.829], [-1.234, 8.085, 13.327], [-3.753, 6.072, 13.335], [1.284, 4.053, 13.335], [-1.236, 5.064, 13.325], [-1.236, 2.042, 13.328], [0.029, 6.08, 15.583], [-2.488, 4.066, 15.583], [0.029, 3.059, 15.585], [0.029, 0.037, 15.586], [-2.488, 7.087, 15.585], [-1.223, 2.054, 17.958], [1.295, 4.068, 17.959], [-3.74, 6.082, 17.96], [-1.222, 8.096, 17.958], [-1.223, 5.075, 17.958], [0.043, 6.084, 20.35], [0.042, 3.063, 20.35], [0.043, 0.041, 20.35], [-2.475, 7.09, 20.35], [-2.475, 4.069, 20.351]]}, "structure_relaxed_in_r2scan": {"lattice_angstrom": [[2.518, 5.035, 0.0], [-5.035, 5.035, 0.0], [1.243, 2.506, 37.28]], "species": ["Nb", "Nb", "Nb", "Nb", "Nb", "Nb", "Nb", "Nb", "Nb", "Nb", "H", "H", "H", "H", "H", "H", "C", "C", "C", "C", "C", "C", "C", "C", "C", "C", "C", "C", "C", "C", "C", "C", "C", "C", "C", "C", "C", "C", "C", "C", "C", "C", "C", "C", "C", "C", "C", "C", "C", "C", "C", "C", "C", "C", "C", "C", "C", "C", "C", "C", "C", "C", "C", "C", "C", "C", "C", "C", "C", "C", "C", "C", "C", "C", "C", "C", "C", "C", "C", "C", "C", "C", "C", "C", "C", "C", "C", "C", "C", "C", "C", "C", "C", "C", "C", "C", "C", "C", "C", "C", "C", "C", "C", "C", "C", "C", "C", "C", "C", "C", "C", "C", "C", "C", "C", "C", "C", "C", "C", "C", "C", "C", "C", "C", "C", "C", "C", "C", "C", "C", "C", "C", "C", "C", "C", "C", "H", "H", "H", "H", "H", "H", "Nb", "Nb", "Nb", "Nb", "Nb", "Nb", "Nb", "Nb", "Nb", "Nb", "Nb", "Nb", "Nb", "Nb", "Nb", "Nb", "Nb", "Nb", "Nb", "Nb"], "cartesian_positions_angstrom": [[0.05, 1.56, -14.606], [-2.468, 8.61, -14.606], [-2.468, 5.588, -14.606], [0.05, 4.581, -14.605], [-2.467, 2.567, -14.605], [1.31, 2.566, -12.332], [-3.728, 4.582, -12.332], [1.309, 5.589, -12.333], [-1.208, 3.573, -12.331], [-1.209, 6.594, -12.335], [-3.778, 5.025, -8.955], [-1.256, 5.021, -8.949], [-1.254, 2.528, -8.946], [1.26, 2.536, -8.957], [-1.263, 7.568, -8.944], [1.263, 5.018, -8.949], [-3.775, 4.593, -7.948], [-1.257, 4.586, -7.944], [-1.255, 2.963, -7.941], [1.258, 2.965, -7.948], [-1.262, 8.004, -7.94], [1.258, 4.586, -7.943], [-2.518, 9.978, -7.136], [-2.515, 4.943, -7.137], [0.004, 2.608, -7.133], [-2.52, 7.646, -7.133], [0.0, 4.943, -7.134], [-2.519, 2.608, -7.137], [0.002, 1.257, -6.321], [-2.515, 6.292, -6.324], [0.003, 6.295, -6.32], [-2.515, 8.814, -6.145], [-2.516, 3.777, -6.148], [-0.0, 3.775, -6.146], [-1.257, 1.258, -5.388], [-3.772, 6.295, -5.392], [-1.257, 6.294, -5.39], [-1.258, 8.811, -5.294], [-1.258, 3.777, -5.293], [1.26, 3.774, -5.295], [-1.258, 7.545, -4.451], [-1.259, 2.511, -4.452], [1.259, 5.041, -4.454], [-1.259, 5.043, -4.452], [-3.777, 7.543, -4.45], [-3.776, 5.044, -4.453], [0.0, 0.0, -3.561], [0.0, 2.518, -3.561], [0.0, 5.036, -3.561], [0.0, 7.553, -3.561], [-2.518, 5.036, -3.561], [-2.518, 7.553, -3.561], [0.0, 1.259, -2.67], [0.0, 3.777, -2.67], [0.0, 6.294, -2.67], [-2.518, 3.777, -2.67], [-2.518, 6.294, -2.67], [-2.518, 8.812, -2.67], [-1.259, 8.812, -1.78], [-3.777, 6.294, -1.78], [1.259, 3.777, -1.78], [-1.259, 1.259, -1.78], [-1.259, 3.777, -1.78], [-1.259, 6.294, -1.78], [-3.777, 5.036, -0.89], [-3.777, 7.553, -0.89], [1.259, 5.036, -0.89], [-1.259, 2.518, -0.89], [-1.259, 5.036, -0.89], [-1.259, 7.553, -0.89], [0.0, 7.553, 0.0], [-2.518, 5.036, 0.0], [-2.518, 7.553, 0.0], [0.0, 0.0, 0.0], [0.0, 2.518, 0.0], [0.0, 5.036, 0.0], [-2.518, 3.777, 0.89], [-2.518, 6.294, 0.89], [-2.518, 8.812, 0.89], [0.0, 1.259, 0.89], [0.0, 3.777, 0.89], [0.0, 6.294, 0.89], [-1.259, 1.259, 1.78], [-1.259, 3.777, 1.78], [-1.259, 6.294, 1.78], [-1.259, 8.812, 1.78], [-3.777, 6.294, 1.78], [1.259, 3.777, 1.78], [-1.259, 2.518, 2.67], [-1.259, 5.036, 2.67], [-1.259, 7.553, 2.67], [-3.777, 5.036, 2.67], [-3.777, 7.553, 2.67], [1.259, 5.036, 2.67], [0.0, 0.0, 3.561], [0.0, 2.518, 3.561], [0.0, 5.036, 3.561], [-2.518, 2.518, 3.561], [-2.518, 5.036, 3.561], [-2.518, 7.553, 3.561], [0.004, 6.309, 4.449], [0.001, 3.763, 4.45], [0.001, 1.272, 4.451], [-2.513, 8.8, 4.449], [-2.52, 6.307, 4.451], [-2.519, 3.763, 4.45], [-1.257, 6.31, 5.338], [-1.257, 1.272, 5.343], [-1.26, 3.764, 5.34], [-3.778, 6.312, 5.342], [1.262, 3.762, 5.339], [-1.257, 8.798, 5.344], [-1.255, 5.037, 6.178], [1.258, 5.033, 6.18], [-3.777, 5.038, 6.18], [-3.772, 7.555, 6.285], [-1.262, 2.52, 6.283], [-1.256, 7.553, 6.285], [-2.514, 5.033, 7.03], [2.516, 5.033, 7.034], [0.001, 5.029, 7.033], [-2.517, 2.517, 7.211], [0.0, 2.51, 7.206], [-2.514, 7.552, 7.214], [-2.515, 3.868, 8.021], [-0.001, 6.2, 8.018], [-2.519, 8.902, 8.023], [0.002, 3.861, 8.021], [-2.516, 6.198, 8.019], [0.004, 1.163, 8.024], [-1.258, 5.844, 8.826], [-3.776, 4.219, 8.832], [1.26, 4.223, 8.829], [-1.256, 4.222, 8.832], [1.259, 5.847, 8.833], [-3.772, 5.842, 8.834], [-1.256, 6.282, 9.83], [1.255, 3.787, 9.834], [-3.775, 3.79, 9.84], [-1.257, 3.782, 9.835], [1.261, 6.277, 9.841], [-3.774, 6.272, 9.842], [-1.227, 8.092, 13.295], [-3.746, 6.079, 13.293], [1.292, 4.061, 13.294], [-1.228, 5.071, 13.292], [-1.227, 2.05, 13.296], [0.032, 6.079, 15.568], [-2.485, 4.065, 15.568], [0.032, 3.058, 15.569], [0.032, 0.037, 15.568], [-2.486, 7.086, 15.568], [-1.226, 2.051, 17.93], [1.291, 4.065, 17.929], [-3.743, 6.081, 17.929], [-1.226, 8.095, 17.93], [-1.226, 5.073, 17.929], [0.035, 6.079, 20.314], [0.034, 3.058, 20.314], [0.034, 0.037, 20.314], [-2.483, 7.088, 20.314], [-2.483, 4.066, 20.314]]}}, {"contact_face": "(310)", "contact_strains_percent": [1.7, -3.6], "area_angstrom2": 50.7, "formula": "C184H16Nb36", "electron_barrier_eV": 4.0, "hole_barrier_eV": 1.3, "interface_energy_J_per_m2": 2.53, "k_mesh": [4, 4, 1], "largest_force_eV_per_angstrom": 0.298, "relaxation_settled": true, "thickest_mixed_layer_angstrom": 0.0, "contact_atoms": 36, "contact_atoms_over_3.6_angstrom_from_the_semiconductors": 36, "structure_from_the_learned_potential": {"lattice_angstrom": [[5.035, 5.035, 0.0], [-5.035, 5.035, 0.0], [-1.261, 1.833, 37.949]], "species": ["Nb", "Nb", "Nb", "Nb", "Nb", "Nb", "Nb", "Nb", "Nb", "Nb", "Nb", "Nb", "H", "H", "H", "H", "H", "H", "H", "H", "C", "C", "C", "C", "C", "C", "C", "C", "C", "C", "C", "C", "C", "C", "C", "C", "C", "C", "C", "C", "C", "C", "C", "C", "C", "C", "C", "C", "C", "C", "C", "C", "C", "C", "C", "C", "C", "C", "C", "C", "C", "C", "C", "C", "C", "C", "C", "C", "C", "C", "C", "C", "C", "C", "C", "C", "C", "C", "C", "C", "C", "C", "C", "C", "C", "C", "C", "C", "C", "C", "C", "C", "C", "C", "C", "C", "C", "C", "C", "C", "C", "C", "C", "C", "C", "C", "C", "C", "C", "C", "C", "C", "C", "C", "C", "C", "C", "C", "C", "C", "C", "C", "C", "C", "C", "C", "C", "C", "C", "C", "C", "C", "C", "C", "C", "C", "C", "C", "C", "C", "C", "C", "C", "C", "C", "C", "C", "C", "C", "C", "C", "C", "C", "C", "C", "C", "C", "C", "C", "C", "C", "C", "C", "C", "C", "C", "C", "C", "C", "C", "C", "C", "C", "C", "C", "C", "C", "C", "C", "C", "C", "C", "C", "C", "C", "C", "C", "C", "C", "C", "C", "C", "C", "C", "C", "C", "C", "C", "C", "C", "C", "C", "C", "C", "H", "H", "H", "H", "H", "H", "H", "H", "Nb", "Nb", "Nb", "Nb", "Nb", "Nb", "Nb", "Nb", "Nb", "Nb", "Nb", "Nb", "Nb", "Nb", "Nb", "Nb", "Nb", "Nb", "Nb", "Nb", "Nb", "Nb", "Nb", "Nb"], "cartesian_positions_angstrom": [[-2.104, 7.23, -16.289], [-0.426, 2.194, -16.289], [1.253, 7.228, -16.288], [-3.784, 5.225, -15.218], [2.928, 5.223, -15.213], [-0.426, 5.223, -15.213], [1.252, 3.204, -14.126], [-0.426, 8.238, -14.126], [-2.106, 3.202, -14.126], [-2.117, 6.282, -13.358], [-0.423, 1.246, -13.357], [1.246, 6.286, -13.353], [-0.008, 8.825, -10.719], [-2.53, 6.293, -10.717], [0.002, 1.249, -10.718], [-0.001, 6.278, -10.718], [-2.515, 3.783, -10.723], [2.521, 6.278, -10.718], [0.009, 3.787, -10.718], [2.513, 3.789, -10.716], [-0.0, 9.257, -9.714], [-2.517, 4.22, -9.719], [-2.518, 5.838, -9.711], [-0.005, 0.8, -9.709], [-0.002, 4.224, -9.716], [-0.004, 5.839, -9.708], [2.514, 4.228, -9.714], [2.514, 5.841, -9.707], [-1.261, 3.868, -8.906], [-3.78, 6.202, -8.904], [3.774, 3.87, -8.905], [-3.775, 3.868, -8.908], [3.774, 6.201, -8.902], [-1.262, 6.201, -8.899], [1.255, 6.199, -8.904], [1.256, 3.87, -8.906], [-1.262, 2.518, -8.092], [-1.26, 7.553, -8.088], [1.254, 7.552, -8.099], [1.255, 2.521, -8.09], [3.774, 5.034, -7.913], [-3.78, 5.03, -7.918], [-1.258, 5.03, -7.914], [1.256, 5.034, -7.913], [0.002, 7.557, -7.167], [-2.524, 2.519, -7.169], [-0.005, 2.515, -7.164], [-2.522, 7.553, -7.163], [2.515, 5.031, -7.063], [-5.036, 5.032, -7.063], [-2.52, 5.034, -7.068], [-0.003, 5.035, -7.062], [-0.002, 6.31, -6.227], [2.516, 6.307, -6.227], [-0.002, 8.797, -6.222], [-0.002, 1.269, -6.226], [-0.001, 3.763, -6.226], [2.515, 3.761, -6.223], [-2.519, 6.305, -6.227], [-2.524, 3.763, -6.224], [1.258, 6.305, -5.338], [-1.263, 8.796, -5.339], [-1.26, 1.273, -5.338], [1.255, 8.797, -5.334], [-1.262, 3.761, -5.338], [1.257, 3.766, -5.341], [1.258, 1.268, -5.338], [-1.262, 6.308, -5.338], [3.779, 5.033, -4.458], [1.259, 5.033, -4.453], [-3.775, 5.033, -4.452], [-1.26, 5.035, -4.455], [-1.259, 7.553, -4.445], [1.259, 7.55, -4.443], [-1.26, 2.516, -4.443], [1.258, 2.521, -4.45], [0.0, 0.0, -3.561], [0.0, 2.518, -3.561], [-2.518, 2.518, -3.561], [-2.518, 5.036, -3.561], [2.518, 2.518, -3.561], [2.518, 5.036, -3.561], [0.0, 5.036, -3.561], [0.0, 7.553, -3.561], [0.0, 1.259, -2.67], [0.0, 3.777, -2.67], [-2.518, 3.777, -2.67], [-2.518, 6.294, -2.67], [2.518, 3.777, -2.67], [2.518, 6.294, -2.67], [0.0, 6.294, -2.67], [0.0, 8.812, -2.67], [-3.777, 3.777, -1.78], [1.259, 1.259, -1.78], [-1.259, 1.259, -1.78], [-1.259, 3.777, -1.78], [-1.259, 6.294, -1.78], [3.777, 3.777, -1.78], [1.259, 3.777, -1.78], [1.259, 6.294, -1.78], [-3.777, 5.036, -0.89], [1.259, 2.518, -0.89], [-1.259, 2.518, -0.89], [-1.259, 5.036, -0.89], [-1.259, 7.553, -0.89], [3.777, 5.036, -0.89], [1.259, 5.036, -0.89], [1.259, 7.553, -0.89], [-2.518, 2.518, 0.0], [-2.518, 5.036, 0.0], [0.0, 0.0, 0.0], [0.0, 2.518, 0.0], [0.0, 5.036, 0.0], [0.0, 7.553, 0.0], [2.518, 2.518, 0.0], [2.518, 5.036, 0.0], [-2.518, 3.777, 0.89], [-2.518, 6.294, 0.89], [0.0, 1.259, 0.89], [0.0, 3.777, 0.89], [0.0, 6.294, 0.89], [0.0, 8.812, 0.89], [2.518, 3.777, 0.89], [2.518, 6.294, 0.89], [-1.259, 1.259, 1.78], [-1.259, 3.777, 1.78], [-3.777, 3.777, 1.78], [1.259, 1.259, 1.78], [1.259, 3.777, 1.78], [1.259, 6.294, 1.78], [-1.259, 6.294, 1.78], [3.777, 3.777, 1.78], [-1.259, 2.518, 2.67], [-1.259, 5.036, 2.67], [-3.777, 5.036, 2.67], [1.259, 2.518, 2.67], [1.259, 5.036, 2.67], [1.259, 7.553, 2.67], [-1.259, 7.553, 2.67], [3.777, 5.036, 2.67], [0.0, 0.0, 3.561], [0.0, 2.518, 3.561], [-2.518, 2.518, 3.561], [-2.518, 5.036, 3.561], [2.518, 2.518, 3.561], [2.518, 5.036, 3.561], [0.0, 5.036, 3.561], [0.0, 7.553, 3.561], [-2.517, 6.296, 4.444], [2.515, 3.777, 4.444], [-2.518, 3.778, 4.445], [2.518, 6.295, 4.446], [0.004, 6.294, 4.458], [0.004, 8.811, 4.452], [0.002, 3.779, 4.455], [-0.002, 1.256, 4.455], [-3.762, 6.292, 5.339], [1.274, 3.775, 5.339], [3.763, 3.772, 5.333], [-1.271, 3.772, 5.34], [3.762, 6.295, 5.342], [-3.762, 3.772, 5.337], [-1.272, 6.288, 5.338], [1.275, 6.289, 5.343], [1.274, 7.551, 6.227], [-3.765, 5.03, 6.226], [-1.273, 7.549, 6.223], [-1.277, 2.516, 6.228], [1.274, 2.517, 6.226], [3.763, 5.031, 6.225], [1.272, 5.03, 6.229], [-1.274, 5.031, 6.227], [-0.001, 7.546, 7.066], [-0.003, 2.516, 7.064], [-5.037, 5.034, 7.069], [-0.002, 5.031, 7.064], [-2.517, 5.032, 7.167], [2.517, 7.55, 7.168], [2.519, 2.516, 7.171], [2.517, 5.028, 7.171], [-0.008, 6.289, 7.914], [-0.006, 3.773, 7.918], [-0.004, 1.259, 7.916], [-0.01, 8.808, 7.915], [2.514, 6.292, 8.093], [-2.522, 6.289, 8.098], [-2.521, 3.773, 8.093], [2.509, 3.773, 8.101], [1.156, 6.289, 8.902], [-1.17, 1.258, 8.902], [1.158, 3.768, 8.907], [1.159, 1.258, 8.904], [-1.169, 6.291, 8.902], [-1.171, 3.769, 8.912], [1.158, 8.806, 8.901], [-1.172, 8.804, 8.907], [-4.238, 5.033, 9.703], [0.801, 5.028, 9.707], [0.799, 7.547, 9.711], [-0.811, 2.509, 9.718], [-0.814, 7.546, 9.711], [-0.814, 5.034, 9.712], [4.22, 5.032, 9.705], [0.801, 2.512, 9.711], [-1.234, 7.553, 10.72], [1.245, 5.027, 10.714], [-1.246, 2.516, 10.722], [-1.266, 5.028, 10.717], [-3.81, 5.036, 10.72], [1.23, 2.515, 10.717], [1.224, 7.552, 10.718], [3.789, 5.024, 10.72], [-0.048, 4.84, 13.372], [-3.407, 4.839, 13.387], [3.315, 4.839, 13.39], [1.633, 2.881, 14.156], [-1.719, 2.881, 14.156], [-0.042, 7.91, 14.161], [-1.713, 5.891, 15.242], [1.638, 5.891, 15.243], [-0.037, 0.854, 15.247], [-0.03, 3.884, 16.313], [3.326, 3.883, 16.315], [-3.386, 3.883, 16.315], [1.651, 1.888, 17.365], [-0.027, 6.923, 17.365], [-1.705, 1.888, 17.365], [-1.698, 4.947, 18.461], [1.658, 4.947, 18.461], [-0.02, 9.982, 18.462], [-0.016, 2.959, 19.516], [-1.694, 7.994, 19.517], [1.663, 7.994, 19.518], [-3.369, 6.018, 20.613], [-0.012, 6.019, 20.614], [3.345, 6.018, 20.613]]}, "structure_relaxed_in_r2scan": {"lattice_angstrom": [[5.035, 5.035, 0.0], [-5.035, 5.035, 0.0], [-1.278, 1.903, 37.951]], "species": ["Nb", "Nb", "Nb", "Nb", "Nb", "Nb", "Nb", "Nb", "Nb", "Nb", "Nb", "Nb", "H", "H", "H", "H", "H", "H", "H", "H", "C", "C", "C", "C", "C", "C", "C", "C", "C", "C", "C", "C", "C", "C", "C", "C", "C", "C", "C", "C", "C", "C", "C", "C", "C", "C", "C", "C", "C", "C", "C", "C", "C", "C", "C", "C", "C", "C", "C", "C", "C", "C", "C", "C", "C", "C", "C", "C", "C", "C", "C", "C", "C", "C", "C", "C", "C", "C", "C", "C", "C", "C", "C", "C", "C", "C", "C", "C", "C", "C", "C", "C", "C", "C", "C", "C", "C", "C", "C", "C", "C", "C", "C", "C", "C", "C", "C", "C", "C", "C", "C", "C", "C", "C", "C", "C", "C", "C", "C", "C", "C", "C", "C", "C", "C", "C", "C", "C", "C", "C", "C", "C", "C", "C", "C", "C", "C", "C", "C", "C", "C", "C", "C", "C", "C", "C", "C", "C", "C", "C", "C", "C", "C", "C", "C", "C", "C", "C", "C", "C", "C", "C", "C", "C", "C", "C", "C", "C", "C", "C", "C", "C", "C", "C", "C", "C", "C", "C", "C", "C", "C", "C", "C", "C", "C", "C", "C", "C", "C", "C", "C", "C", "C", "C", "C", "C", "C", "C", "C", "C", "C", "C", "C", "C", "H", "H", "H", "H", "H", "H", "H", "H", "Nb", "Nb", "Nb", "Nb", "Nb", "Nb", "Nb", "Nb", "Nb", "Nb", "Nb", "Nb", "Nb", "Nb", "Nb", "Nb", "Nb", "Nb", "Nb", "Nb", "Nb", "Nb", "Nb", "Nb"], "cartesian_positions_angstrom": [[-2.105, 7.238, -16.267], [-0.426, 2.203, -16.267], [1.252, 7.239, -16.267], [-3.783, 5.255, -15.197], [2.93, 5.254, -15.198], [-0.426, 5.254, -15.198], [1.254, 3.206, -14.154], [-0.425, 8.241, -14.155], [-2.103, 3.205, -14.155], [-2.107, 6.252, -13.326], [-0.426, 1.217, -13.325], [1.251, 6.257, -13.322], [0.001, 8.826, -10.731], [-2.525, 6.292, -10.716], [0.014, 1.265, -10.72], [-0.007, 6.288, -10.724], [-2.512, 3.791, -10.731], [2.528, 6.288, -10.721], [0.006, 3.798, -10.73], [2.521, 3.792, -10.732], [0.001, 9.256, -9.724], [-2.515, 4.221, -9.723], [-2.515, 5.841, -9.708], [0.0, 0.808, -9.714], [0.005, 4.225, -9.721], [0.003, 5.845, -9.714], [2.519, 4.222, -9.725], [2.517, 5.842, -9.712], [-1.255, 3.87, -8.913], [-3.777, 6.204, -8.908], [3.778, 3.866, -8.913], [-3.774, 3.868, -8.911], [3.777, 6.205, -8.91], [-1.255, 6.203, -8.909], [1.26, 6.205, -8.908], [1.263, 3.869, -8.911], [-1.258, 2.521, -8.104], [-1.256, 7.554, -8.103], [1.259, 7.556, -8.101], [1.257, 2.519, -8.103], [3.779, 5.032, -7.921], [-3.777, 5.033, -7.918], [-1.258, 5.034, -7.919], [1.259, 5.034, -7.919], [0.001, 7.556, -7.175], [-2.517, 2.518, -7.176], [-0.0, 2.519, -7.176], [-2.516, 7.556, -7.178], [2.519, 5.035, -7.069], [-5.035, 5.034, -7.068], [-2.517, 5.034, -7.069], [0.0, 5.036, -7.068], [0.004, 6.31, -6.232], [2.519, 6.309, -6.231], [0.0, 8.798, -6.23], [0.002, 1.272, -6.232], [-0.001, 3.764, -6.231], [2.518, 3.763, -6.23], [-2.514, 6.309, -6.233], [-2.52, 3.762, -6.231], [1.262, 6.308, -5.339], [-1.259, 8.797, -5.344], [-1.257, 1.27, -5.34], [1.258, 8.798, -5.343], [-1.26, 3.762, -5.343], [1.258, 3.764, -5.344], [1.262, 1.271, -5.341], [-1.255, 6.308, -5.34], [3.776, 5.032, -4.458], [1.259, 5.034, -4.457], [-3.776, 5.032, -4.456], [-1.259, 5.033, -4.458], [-1.258, 7.555, -4.447], [1.259, 7.555, -4.447], [-1.259, 2.517, -4.448], [1.259, 2.519, -4.449], [0.0, 0.0, -3.561], [0.0, 2.518, -3.561], [-2.518, 2.518, -3.561], [-2.518, 5.036, -3.561], [2.518, 2.518, -3.561], [2.518, 5.036, -3.561], [0.0, 5.036, -3.561], [0.0, 7.553, -3.561], [0.0, 1.259, -2.67], [0.0, 3.777, -2.67], [-2.518, 3.777, -2.67], [-2.518, 6.294, -2.67], [2.518, 3.777, -2.67], [2.518, 6.294, -2.67], [0.0, 6.294, -2.67], [0.0, 8.812, -2.67], [-3.777, 3.777, -1.78], [1.259, 1.259, -1.78], [-1.259, 1.259, -1.78], [-1.259, 3.777, -1.78], [-1.259, 6.294, -1.78], [3.777, 3.777, -1.78], [1.259, 3.777, -1.78], [1.259, 6.294, -1.78], [-3.777, 5.036, -0.89], [1.259, 2.518, -0.89], [-1.259, 2.518, -0.89], [-1.259, 5.036, -0.89], [-1.259, 7.553, -0.89], [3.777, 5.036, -0.89], [1.259, 5.036, -0.89], [1.259, 7.553, -0.89], [-2.518, 2.518, 0.0], [-2.518, 5.036, 0.0], [0.0, 0.0, 0.0], [0.0, 2.518, 0.0], [0.0, 5.036, 0.0], [0.0, 7.553, 0.0], [2.518, 2.518, 0.0], [2.518, 5.036, 0.0], [-2.518, 3.777, 0.89], [-2.518, 6.294, 0.89], [0.0, 1.259, 0.89], [0.0, 3.777, 0.89], [0.0, 6.294, 0.89], [0.0, 8.812, 0.89], [2.518, 3.777, 0.89], [2.518, 6.294, 0.89], [-1.259, 1.259, 1.78], [-1.259, 3.777, 1.78], [-3.777, 3.777, 1.78], [1.259, 1.259, 1.78], [1.259, 3.777, 1.78], [1.259, 6.294, 1.78], [-1.259, 6.294, 1.78], [3.777, 3.777, 1.78], [-1.259, 2.518, 2.67], [-1.259, 5.036, 2.67], [-3.777, 5.036, 2.67], [1.259, 2.518, 2.67], [1.259, 5.036, 2.67], [1.259, 7.553, 2.67], [-1.259, 7.553, 2.67], [3.777, 5.036, 2.67], [0.0, 0.0, 3.561], [0.0, 2.518, 3.561], [-2.518, 2.518, 3.561], [-2.518, 5.036, 3.561], [2.518, 2.518, 3.561], [2.518, 5.036, 3.561], [0.0, 5.036, 3.561], [0.0, 7.553, 3.561], [-2.517, 6.296, 4.447], [2.518, 3.776, 4.449], [-2.518, 3.776, 4.448], [2.516, 6.294, 4.447], [-0.002, 6.294, 4.457], [-0.002, 8.812, 4.456], [-0.001, 3.777, 4.457], [0.001, 1.257, 4.456], [-3.762, 6.298, 5.339], [1.272, 3.779, 5.34], [3.764, 3.777, 5.342], [-1.273, 3.778, 5.342], [3.763, 6.295, 5.338], [-3.765, 3.778, 5.339], [-1.273, 6.298, 5.34], [1.27, 6.297, 5.338], [1.275, 7.554, 6.231], [-3.761, 5.037, 6.229], [-1.274, 7.554, 6.233], [-1.271, 2.517, 6.23], [1.272, 2.521, 6.229], [3.761, 5.038, 6.229], [1.272, 5.038, 6.228], [-1.274, 5.039, 6.229], [0.0, 7.553, 7.068], [0.002, 2.52, 7.069], [-5.036, 5.037, 7.065], [-0.001, 5.037, 7.066], [-2.516, 5.037, 7.177], [2.521, 7.552, 7.176], [2.515, 2.521, 7.174], [2.516, 5.037, 7.175], [0.004, 6.294, 7.92], [0.002, 3.78, 7.919], [0.002, 1.26, 7.92], [0.0, 8.814, 7.917], [2.519, 6.294, 8.105], [-2.515, 6.298, 8.104], [-2.515, 3.776, 8.103], [2.516, 3.778, 8.104], [1.171, 6.297, 8.911], [-1.167, 1.261, 8.91], [1.169, 3.776, 8.912], [1.17, 1.264, 8.912], [-1.166, 6.301, 8.91], [-1.166, 3.778, 8.908], [1.17, 8.81, 8.905], [-1.168, 8.81, 8.909], [-4.226, 5.034, 9.707], [0.812, 5.037, 9.715], [0.808, 7.556, 9.715], [-0.804, 2.518, 9.712], [-0.813, 7.555, 9.727], [-0.808, 5.038, 9.711], [4.225, 5.035, 9.71], [0.812, 2.521, 9.721], [-1.24, 7.556, 10.736], [1.256, 5.034, 10.722], [-1.232, 2.519, 10.72], [-1.257, 5.034, 10.716], [-3.79, 5.037, 10.72], [1.238, 2.522, 10.73], [1.237, 7.558, 10.723], [3.79, 5.034, 10.724], [-0.029, 4.83, 13.347], [-3.392, 4.837, 13.36], [3.336, 4.837, 13.361], [1.652, 2.847, 14.184], [-1.708, 2.847, 14.184], [-0.028, 7.879, 14.188], [-1.706, 5.834, 15.228], [1.649, 5.834, 15.228], [-0.028, 0.798, 15.232], [-0.028, 3.853, 16.297], [3.329, 3.853, 16.299], [-3.384, 3.853, 16.299], [1.651, 1.884, 17.378], [-0.028, 6.918, 17.378], [-1.707, 1.884, 17.378], [-1.706, 4.951, 18.465], [1.652, 4.951, 18.464], [-0.027, 9.986, 18.466], [-0.026, 3.01, 19.514], [-1.706, 8.045, 19.515], [1.653, 8.045, 19.515], [-3.383, 6.077, 20.601], [-0.026, 6.076, 20.602], [3.331, 6.077, 20.601]]}}, {"contact_face": "(100)", "contact_strains_percent": [-3.6, -3.6], "area_angstrom2": 50.7, "formula": "C176H16Nb40", "electron_barrier_eV": 3.94, "hole_barrier_eV": 1.36, "interface_energy_J_per_m2": 2.76, "k_mesh": [4, 4, 1], "largest_force_eV_per_angstrom": 0.321, "relaxation_settled": true, "thickest_mixed_layer_angstrom": 0.0, "contact_atoms": 40, "contact_atoms_over_3.6_angstrom_from_the_semiconductors": 40, "structure_from_the_learned_potential": {"lattice_angstrom": [[5.035, 5.035, 0.0], [-5.035, 5.035, 0.0], [0.102, -1.212, 37.61]], "species": ["Nb", "Nb", "Nb", "Nb", "Nb", "Nb", "Nb", "Nb", "Nb", "Nb", "H", "H", "H", "H", "H", "H", "H", "H", "C", "C", "C", "C", "C", "C", "C", "C", "C", "C", "C", "C", "C", "C", "C", "C", "C", "C", "C", "C", "C", "C", "C", "C", "C", "C", "C", "C", "C", "C", "C", "C", "C", "C", "C", "C", "C", "C", "C", "C", "C", "C", "C", "C", "C", "C", "C", "C", "C", "C", "C", "C", "C", "C", "C", "C", "C", "C", "C", "C", "C", "C", "C", "C", "C", "C", "C", "C", "C", "C", "C", "C", "C", "C", "C", "C", "C", "C", "C", "C", "C", "C", "C", "C", "C", "C", "C", "C", "C", "C", "C", "C", "C", "C", "C", "C", "C", "C", "C", "C", "C", "C", "C", "C", "C", "C", "C", "C", "C", "C", "C", "C", "C", "C", "C", "C", "C", "C", "C", "C", "C", "C", "C", "C", "C", "C", "C", "C", "C", "C", "C", "C", "C", "C", "C", "C", "C", "C", "C", "C", "C", "C", "C", "C", "C", "C", "C", "C", "C", "C", "C", "C", "C", "C", "C", "C", "C", "C", "C", "C", "C", "C", "C", "C", "C", "C", "C", "C", "C", "C", "C", "C", "C", "C", "C", "C", "H", "H", "H", "H", "H", "H", "H", "H", "Nb", "Nb", "Nb", "Nb", "Nb", "Nb", "Nb", "Nb", "Nb", "Nb", "Nb", "Nb", "Nb", "Nb", "Nb", "Nb", "Nb", "Nb", "Nb", "Nb", "Nb", "Nb", "Nb", "Nb", "Nb", "Nb", "Nb", "Nb", "Nb", "Nb"], "cartesian_positions_angstrom": [[-1.523, 8.079, -14.052], [1.509, 7.068, -14.035], [-2.532, 5.056, -14.075], [0.493, 4.052, -14.035], [-0.514, 1.024, -14.005], [2.488, 5.037, -12.498], [-1.491, 3.151, -12.472], [1.527, 1.972, -12.469], [0.542, 9.016, -12.442], [-0.556, 6.129, -12.421], [1.248, 1.253, -9.828], [1.244, 3.78, -9.83], [-1.26, 6.299, -9.829], [3.802, 6.296, -9.829], [-1.232, 3.783, -9.834], [1.25, 6.298, -9.825], [1.259, 8.806, -9.833], [-1.242, 8.805, -9.831], [-0.805, 6.295, -8.82], [0.812, 8.817, -8.822], [-0.806, 1.266, -8.818], [0.808, 6.297, -8.818], [-0.799, 3.779, -8.818], [0.808, 1.274, -8.816], [-0.802, 8.812, -8.824], [0.813, 3.777, -8.819], [1.169, 7.557, -8.017], [-1.165, 5.037, -8.018], [-1.167, 2.523, -8.013], [-1.165, 7.556, -8.014], [3.871, 5.039, -8.02], [1.165, 5.037, -8.015], [1.172, 2.527, -8.007], [-3.866, 5.045, -8.02], [2.52, 5.04, -7.209], [2.519, 7.555, -7.206], [-2.514, 5.037, -7.21], [-2.514, 7.556, -7.198], [0.004, 7.555, -7.024], [0.0, 2.522, -7.023], [5.036, 5.043, -7.028], [-0.001, 5.043, -7.025], [-2.514, 6.293, -6.276], [2.519, 6.298, -6.278], [-2.514, 3.779, -6.279], [2.52, 3.786, -6.278], [0.001, 8.817, -6.18], [-0.001, 1.264, -6.172], [0.001, 6.299, -6.171], [0.003, 3.781, -6.175], [-3.763, 3.778, -5.342], [3.762, 6.296, -5.336], [1.275, 6.295, -5.34], [-1.27, 6.299, -5.334], [-1.269, 3.779, -5.336], [1.276, 3.778, -5.339], [3.764, 3.782, -5.343], [-3.763, 6.292, -5.34], [-1.275, 2.519, -4.448], [-1.274, 7.563, -4.451], [3.761, 5.036, -4.449], [1.274, 2.517, -4.453], [1.271, 7.555, -4.452], [1.279, 5.037, -4.45], [-3.763, 5.035, -4.448], [-1.272, 5.039, -4.448], [0.0, 0.0, -3.561], [0.0, 2.518, -3.561], [-2.518, 2.518, -3.561], [-2.518, 5.036, -3.561], [2.518, 2.518, -3.561], [2.518, 5.036, -3.561], [0.0, 5.036, -3.561], [0.0, 7.553, -3.561], [0.0, 1.259, -2.67], [0.0, 3.777, -2.67], [-2.518, 3.777, -2.67], [-2.518, 6.294, -2.67], [2.518, 3.777, -2.67], [2.518, 6.294, -2.67], [0.0, 6.294, -2.67], [0.0, 8.812, -2.67], [-3.777, 3.777, -1.78], [1.259, 1.259, -1.78], [-1.259, 1.259, -1.78], [-1.259, 3.777, -1.78], [-1.259, 6.294, -1.78], [3.777, 3.777, -1.78], [1.259, 3.777, -1.78], [1.259, 6.294, -1.78], [-3.777, 5.036, -0.89], [1.259, 2.518, -0.89], [-1.259, 2.518, -0.89], [-1.259, 5.036, -0.89], [-1.259, 7.553, -0.89], [3.777, 5.036, -0.89], [1.259, 5.036, -0.89], [1.259, 7.553, -0.89], [-2.518, 2.518, 0.0], [-2.518, 5.036, 0.0], [0.0, 0.0, 0.0], [0.0, 2.518, 0.0], [0.0, 5.036, 0.0], [0.0, 7.553, 0.0], [2.518, 2.518, 0.0], [2.518, 5.036, 0.0], [-2.518, 3.777, 0.89], [-2.518, 6.294, 0.89], [0.0, 1.259, 0.89], [0.0, 3.777, 0.89], [0.0, 6.294, 0.89], [0.0, 8.812, 0.89], [2.518, 3.777, 0.89], [2.518, 6.294, 0.89], [-1.259, 1.259, 1.78], [-1.259, 3.777, 1.78], [-3.777, 3.777, 1.78], [1.259, 1.259, 1.78], [1.259, 3.777, 1.78], [1.259, 6.294, 1.78], [-1.259, 6.294, 1.78], [3.777, 3.777, 1.78], [-1.259, 2.518, 2.67], [-1.259, 5.036, 2.67], [-3.777, 5.036, 2.67], [1.259, 2.518, 2.67], [1.259, 5.036, 2.67], [1.259, 7.553, 2.67], [-1.259, 7.553, 2.67], [3.777, 5.036, 2.67], [0.0, 0.0, 3.561], [0.0, 2.518, 3.561], [-2.518, 2.518, 3.561], [-2.518, 5.036, 3.561], [2.518, 2.518, 3.561], [2.518, 5.036, 3.561], [0.0, 5.036, 3.561], [0.0, 7.553, 3.561], [-2.517, 3.778, 4.443], [2.518, 6.294, 4.446], [-2.519, 6.293, 4.439], [2.519, 3.777, 4.444], [-0.002, 1.258, 4.459], [-0.0, 8.812, 4.454], [-0.001, 3.78, 4.452], [-0.002, 6.293, 4.453], [3.761, 6.29, 5.341], [3.763, 3.778, 5.338], [-3.761, 6.293, 5.337], [-1.274, 3.777, 5.334], [-3.762, 3.777, 5.336], [1.271, 3.776, 5.334], [-1.277, 6.294, 5.335], [1.272, 6.295, 5.334], [1.273, 2.519, 6.224], [-1.277, 2.521, 6.224], [-3.765, 5.034, 6.228], [1.271, 7.552, 6.225], [1.278, 5.035, 6.226], [3.761, 5.032, 6.226], [-1.272, 7.554, 6.225], [-1.272, 5.034, 6.225], [0.002, 5.035, 7.062], [-0.0, 2.515, 7.06], [-0.004, 0.005, 7.064], [-0.0, 7.554, 7.063], [-2.52, 5.035, 7.164], [2.517, 2.521, 7.162], [2.522, 5.03, 7.167], [2.514, 7.553, 7.165], [0.001, 6.295, 7.91], [-0.001, 3.776, 7.91], [-0.005, 8.814, 7.91], [-0.001, 1.261, 7.914], [2.516, 6.291, 8.086], [-2.515, 3.777, 8.085], [-2.519, 6.297, 8.093], [2.515, 3.776, 8.092], [-1.167, 3.78, 8.897], [-1.168, 1.261, 8.899], [1.166, 6.294, 8.897], [-1.17, 8.81, 8.902], [1.164, 8.809, 8.897], [-1.163, 6.298, 8.899], [1.165, 3.779, 8.903], [1.16, 1.257, 8.905], [0.81, 5.041, 9.702], [0.808, 7.549, 9.7], [-0.816, 2.52, 9.709], [4.23, 5.034, 9.7], [-0.804, 5.038, 9.702], [-0.803, 7.552, 9.708], [-4.228, 5.032, 9.707], [0.8, 2.522, 9.703], [-1.246, 2.517, 10.72], [-1.241, 5.048, 10.71], [3.776, 5.032, 10.709], [1.235, 7.558, 10.711], [-3.793, 5.034, 10.717], [1.262, 2.519, 10.708], [-1.227, 7.559, 10.727], [1.243, 5.037, 10.718], [0.607, 2.732, 13.338], [4.561, 4.86, 13.333], [-1.477, 6.897, 13.366], [1.585, 5.732, 13.371], [-2.483, 3.785, 13.39], [-0.445, 4.803, 14.901], [0.558, 7.826, 14.913], [-1.453, 1.787, 14.937], [-3.462, 5.81, 14.943], [2.578, 3.801, 14.972], [0.561, 2.794, 16.671], [4.598, 4.815, 16.674], [-1.439, 6.826, 16.655], [-2.455, 3.801, 16.63], [1.564, 5.812, 16.656], [-0.432, 4.819, 18.407], [-1.44, 1.799, 18.411], [2.59, 3.812, 18.419], [-3.452, 5.825, 18.411], [0.576, 7.839, 18.408], [-1.43, 6.847, 20.097], [-2.437, 3.824, 20.091], [1.594, 5.84, 20.099], [0.585, 2.82, 20.1], [4.612, 4.833, 20.101], [2.606, 3.841, 21.882], [-3.448, 5.843, 21.848], [0.588, 7.861, 21.844], [-0.414, 4.852, 21.835], [-1.413, 1.825, 21.856]]}, "structure_relaxed_in_r2scan": {"lattice_angstrom": [[5.035, 5.035, 0.0], [-5.035, 5.035, 0.0], [0.077, -1.117, 37.976]], "species": ["Nb", "Nb", "Nb", "Nb", "Nb", "Nb", "Nb", "Nb", "Nb", "Nb", "H", "H", "H", "H", "H", "H", "H", "H", "C", "C", "C", "C", "C", "C", "C", "C", "C", "C", "C", "C", "C", "C", "C", "C", "C", "C", "C", "C", "C", "C", "C", "C", "C", "C", "C", "C", "C", "C", "C", "C", "C", "C", "C", "C", "C", "C", "C", "C", "C", "C", "C", "C", "C", "C", "C", "C", "C", "C", "C", "C", "C", "C", "C", "C", "C", "C", "C", "C", "C", "C", "C", "C", "C", "C", "C", "C", "C", "C", "C", "C", "C", "C", "C", "C", "C", "C", "C", "C", "C", "C", "C", "C", "C", "C", "C", "C", "C", "C", "C", "C", "C", "C", "C", "C", "C", "C", "C", "C", "C", "C", "C", "C", "C", "C", "C", "C", "C", "C", "C", "C", "C", "C", "C", "C", "C", "C", "C", "C", "C", "C", "C", "C", "C", "C", "C", "C", "C", "C", "C", "C", "C", "C", "C", "C", "C", "C", "C", "C", "C", "C", "C", "C", "C", "C", "C", "C", "C", "C", "C", "C", "C", "C", "C", "C", "C", "C", "C", "C", "C", "C", "C", "C", "C", "C", "C", "C", "C", "C", "C", "C", "C", "C", "C", "C", "H", "H", "H", "H", "H", "H", "H", "H", "Nb", "Nb", "Nb", "Nb", "Nb", "Nb", "Nb", "Nb", "Nb", "Nb", "Nb", "Nb", "Nb", "Nb", "Nb", "Nb", "Nb", "Nb", "Nb", "Nb", "Nb", "Nb", "Nb", "Nb", "Nb", "Nb", "Nb", "Nb", "Nb", "Nb"], "cartesian_positions_angstrom": [[-1.48, 8.127, -14.308], [1.556, 7.094, -14.346], [-2.463, 5.074, -14.314], [0.527, 4.086, -14.327], [-0.46, 1.023, -14.294], [2.308, 5.1, -12.751], [-1.56, 3.038, -12.783], [1.426, 2.052, -12.794], [0.494, 9.026, -12.758], [-0.656, 6.173, -12.724], [1.23, 1.265, -9.839], [1.23, 3.782, -9.833], [-1.248, 6.305, -9.834], [3.797, 6.296, -9.832], [-1.24, 3.785, -9.84], [1.237, 6.306, -9.827], [1.242, 8.821, -9.831], [-1.256, 8.812, -9.834], [-0.809, 6.299, -8.826], [0.805, 8.821, -8.823], [-0.815, 1.26, -8.82], [0.807, 6.301, -8.819], [-0.813, 3.78, -8.826], [0.805, 1.262, -8.825], [-0.815, 8.817, -8.828], [0.805, 3.781, -8.822], [1.162, 7.564, -8.009], [-1.175, 5.04, -8.021], [-1.175, 2.522, -8.022], [-1.175, 7.559, -8.016], [3.859, 5.037, -8.014], [1.16, 5.039, -8.013], [1.165, 2.521, -8.02], [-3.869, 5.045, -8.017], [2.513, 5.04, -7.209], [2.516, 7.562, -7.211], [-2.52, 5.039, -7.214], [-2.522, 7.558, -7.214], [-0.008, 7.556, -7.022], [-0.006, 2.525, -7.03], [5.03, 5.042, -7.025], [-0.006, 5.036, -7.025], [-2.522, 6.299, -6.287], [2.516, 6.303, -6.284], [-2.52, 3.785, -6.287], [2.518, 3.779, -6.287], [-0.0, 8.817, -6.176], [-0.002, 1.268, -6.178], [-0.006, 6.296, -6.173], [-0.005, 3.778, -6.174], [-3.764, 3.779, -5.341], [3.764, 6.301, -5.34], [1.269, 6.295, -5.34], [-1.28, 6.298, -5.338], [-1.278, 3.782, -5.338], [1.273, 3.778, -5.34], [3.762, 3.781, -5.339], [-3.766, 6.297, -5.341], [-1.272, 2.522, -4.45], [-1.272, 7.557, -4.449], [3.765, 5.041, -4.451], [1.271, 2.518, -4.45], [1.273, 7.557, -4.45], [1.269, 5.036, -4.452], [-3.763, 5.038, -4.451], [-1.271, 5.04, -4.45], [0.0, 0.0, -3.561], [0.0, 2.518, -3.561], [-2.518, 2.518, -3.561], [-2.518, 5.036, -3.561], [2.518, 2.518, -3.561], [2.518, 5.036, -3.561], [0.0, 5.036, -3.561], [0.0, 7.553, -3.561], [0.0, 1.259, -2.67], [0.0, 3.777, -2.67], [-2.518, 3.777, -2.67], [-2.518, 6.294, -2.67], [2.518, 3.777, -2.67], [2.518, 6.294, -2.67], [0.0, 6.294, -2.67], [0.0, 8.812, -2.67], [-3.777, 3.777, -1.78], [1.259, 1.259, -1.78], [-1.259, 1.259, -1.78], [-1.259, 3.777, -1.78], [-1.259, 6.294, -1.78], [3.777, 3.777, -1.78], [1.259, 3.777, -1.78], [1.259, 6.294, -1.78], [-3.777, 5.036, -0.89], [1.259, 2.518, -0.89], [-1.259, 2.518, -0.89], [-1.259, 5.036, -0.89], [-1.259, 7.553, -0.89], [3.777, 5.036, -0.89], [1.259, 5.036, -0.89], [1.259, 7.553, -0.89], [-2.518, 2.518, 0.0], [-2.518, 5.036, 0.0], [0.0, 0.0, 0.0], [0.0, 2.518, 0.0], [0.0, 5.036, 0.0], [0.0, 7.553, 0.0], [2.518, 2.518, 0.0], [2.518, 5.036, 0.0], [-2.518, 3.777, 0.89], [-2.518, 6.294, 0.89], [0.0, 1.259, 0.89], [0.0, 3.777, 0.89], [0.0, 6.294, 0.89], [0.0, 8.812, 0.89], [2.518, 3.777, 0.89], [2.518, 6.294, 0.89], [-1.259, 1.259, 1.78], [-1.259, 3.777, 1.78], [-3.777, 3.777, 1.78], [1.259, 1.259, 1.78], [1.259, 3.777, 1.78], [1.259, 6.294, 1.78], [-1.259, 6.294, 1.78], [3.777, 3.777, 1.78], [-1.259, 2.518, 2.67], [-1.259, 5.036, 2.67], [-3.777, 5.036, 2.67], [1.259, 2.518, 2.67], [1.259, 5.036, 2.67], [1.259, 7.553, 2.67], [-1.259, 7.553, 2.67], [3.777, 5.036, 2.67], [0.0, 0.0, 3.561], [0.0, 2.518, 3.561], [-2.518, 2.518, 3.561], [-2.518, 5.036, 3.561], [2.518, 2.518, 3.561], [2.518, 5.036, 3.561], [0.0, 5.036, 3.561], [0.0, 7.553, 3.561], [-2.52, 3.776, 4.44], [2.517, 6.295, 4.442], [-2.52, 6.295, 4.444], [2.518, 3.777, 4.441], [-0.0, 1.26, 4.457], [-0.0, 8.812, 4.457], [-0.003, 3.774, 4.457], [-0.003, 6.296, 4.457], [3.76, 6.296, 5.34], [3.759, 3.773, 5.34], [-3.762, 6.296, 5.343], [-1.279, 3.779, 5.339], [-3.76, 3.774, 5.341], [1.275, 3.778, 5.339], [-1.278, 6.293, 5.343], [1.274, 6.295, 5.339], [1.27, 2.52, 6.233], [-1.277, 2.52, 6.228], [-3.764, 5.034, 6.23], [1.272, 7.552, 6.236], [1.272, 5.036, 6.23], [3.761, 5.034, 6.227], [-1.277, 7.552, 6.232], [-1.275, 5.034, 6.233], [-0.0, 5.035, 7.069], [-0.005, 2.521, 7.067], [-0.002, -0.002, 7.068], [-0.005, 7.551, 7.071], [-2.521, 5.032, 7.18], [2.516, 2.52, 7.179], [2.517, 5.033, 7.178], [2.519, 7.553, 7.18], [-0.004, 6.292, 7.922], [-0.006, 3.777, 7.922], [-0.004, 8.812, 7.922], [-0.004, 1.26, 7.916], [2.514, 6.291, 8.105], [-2.519, 3.775, 8.109], [-2.512, 6.295, 8.102], [2.518, 3.777, 8.109], [-1.17, 3.775, 8.918], [-1.173, 1.26, 8.909], [1.165, 6.293, 8.912], [-1.169, 8.812, 8.917], [1.167, 8.81, 8.913], [-1.17, 6.291, 8.917], [1.166, 3.777, 8.913], [1.171, 1.261, 8.902], [0.806, 5.034, 9.725], [0.809, 7.55, 9.722], [-0.814, 2.514, 9.726], [4.225, 5.038, 9.722], [-0.813, 5.034, 9.726], [-0.809, 7.551, 9.724], [-4.224, 5.041, 9.72], [0.806, 2.515, 9.715], [-1.248, 2.513, 10.734], [-1.233, 5.03, 10.739], [3.783, 5.036, 10.728], [1.227, 7.55, 10.734], [-3.792, 5.045, 10.729], [1.243, 2.514, 10.725], [-1.248, 7.56, 10.733], [1.236, 5.028, 10.736], [0.772, 2.698, 13.51], [4.617, 4.876, 13.536], [-1.367, 6.77, 13.539], [1.64, 5.762, 13.585], [-2.367, 3.769, 13.554], [-0.486, 4.728, 15.085], [0.5, 7.785, 15.072], [-1.499, 1.746, 15.11], [-3.507, 5.74, 15.114], [2.542, 3.743, 15.11], [0.443, 2.729, 16.782], [4.458, 4.751, 16.794], [-1.576, 6.761, 16.791], [-2.591, 3.73, 16.774], [1.43, 5.759, 16.784], [-0.507, 4.794, 18.533], [-1.514, 1.778, 18.531], [2.513, 3.796, 18.546], [-3.528, 5.803, 18.526], [0.493, 7.82, 18.534], [-1.378, 6.914, 20.222], [-2.379, 3.885, 20.207], [1.645, 5.904, 20.223], [0.639, 2.882, 20.213], [4.671, 4.892, 20.221], [2.713, 3.954, 21.984], [-3.323, 5.955, 21.97], [0.706, 7.985, 21.965], [-0.313, 4.967, 21.958], [-1.301, 1.927, 21.963]]}}], "notes_on_the_results": {"notes": ["at hole barriers under 0.59 eV the Fermi level is inside r²SCAN's own valence band, whose holes may hold the barrier up"]}, "run_times": ["structure search with the learned potential PET-MAD, 3 runs (162 to 236 atoms): 1,252 to 1,876 s each on 16 vCPUs (AMD EPYC).", "r²SCAN relaxation in our DFT code, 3 runs (162 to 236 atoms): 208 to 417 s each on 16 vCPUs (AMD EPYC).", "r²SCAN single point in our DFT code, 3 runs (162 to 236 atoms): 300 to 837 s each on 16 vCPUs (AMD EPYC, Intel Xeon)."]}